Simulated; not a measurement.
{"subject": "A step of wet etching: the Si–O bond of Si(OH)₂F–OH, attacked in water by H₃PO₄ with H₃O⁺, with 3 further water molecules", "context": "The molecule can be a dissolved product of etching. The etchant is met in hot phosphoric acid. Clusters and etchants are crossed systematically, so this needn't be a workable etch, and one step's rate isn't a film's etch rate.", "cluster_smiles": "O[Si:1](O)(F)[OH:2]", "etchant_smiles": "[OH:3]P(O)(O)=O.[OH3+]", "numbered_atoms": "1 is the centre, 2 leaves it, and 3 or an atom like it attacks. Protons on N, O, S and halogens are free to move, so the names are of the starting forms.", "total_charge": 1, "method": {"search": "A learned potential (OrbMol-v2), with a correction for the solvent that we fitted to DFT, searched at random for the complexes, intermediates and saddles, with protons passing directly or by way of the other molecules. It kept only paths on which the named etchant breaks the named bond, though a water may bind the centre too, and which leave the cluster's other bonds whole. So an attack by another of the molecules, on another bond or on a capping group may be faster. Most of that search ran on a quicker network that we taught to copy the potential, which then refined the lowest. All structures are closed shells, so no path by way of radicals, or of the solid's own electrons and holes, was searched.", "structures_and_vibrations": "B3LYP-D4 in PySCF, in a C-PCM continuum of water with SMD's radii (but at least 2 Å for metals), then converged the lowest candidates, followed each saddle downhill to both its ends by relaxations in short steps, and gave the vibrations, by differences of its forces. Its basis is def2-SVP on H to F, and def2-TZVP on heavier atoms without the main groups' f functions, with diffuse functions on N, chalcogens and halogens. Every structure, vibration and energy here is from DFT or beyond. ", "energies": "Final energies are single points by PySCF, in the def2-TZVPD basis with density fitting, in SMD's continuum of water at 25 °C, with SMD18's radii for Br and I and at least 2 Å for each metal. Elements past Kr have def2's scalar-relativistic core potentials, and there is no other relativity, no spin–orbit coupling and no counterpoise correction. The second continuum is C-PCM, with 1.2 times the van der Waals radii (1.32 Å for H, and at least 2.4 Å for metals) and no surface tensions. The values in a vacuum are on the same structures. There most ions with two or more negative charges don't bind their last electrons, which only the basis holds in. CCSD(T) is a composite estimate of its basis limit in a vacuum, with ωB97M-V's solvation energy added: Hartree–Fock in quadruple zeta, MP2's correlation extrapolated from triple and quadruple zeta (both by PySCF), and Psi4's DLPNO-CCSD(T) less its local MP2 in triple zeta, with its normal cut-offs, but for a tight one on pairs and looser ones on triples. The bases are jun-cc-pV(n+d)Z for H, B to F and Al to Cl, cc-pwCVnZ for the d block, and aug-cc-pwCVnZ less its highest diffuse shell for the heavier p block, with core potentials from Cu on. The d block's outer cores and the heavier p block's d shells are correlated, and other cores are frozen. On 14 small reactions of ours, the local approximation was 0.014 eV (0.6% of their mean size) from canonical CCSD(T) on average, and at most 0.04 eV (3%), and bound every complex a little too weakly. ωB97M-V was repeated in def2-QZVPPD, as a check of the basis. Psi4 repeated ωB97M-V as a second code, with PCMSolver's IEF-PCM on the same spheres, in the median of five tilings. It began from PySCF's orbitals in a small basis, and took from PySCF SMD's surface tensions and any core potentials' integrals.", "charges_and_bond_orders": "Charges, Wiberg's bond orders (both in intrinsic atomic orbitals) and frontier levels are ωB97M-V's in SMD. Atoms are numbered by their lines in that point's own structure, and angles are in degrees.", "free_energies": "A free energy adds to each method's energy the zero-point and thermal terms of a rigid rotor and harmonic oscillator, with Grimme's free-rotor entropy for soft modes, at 1 mol/L. Each state is the lowest arrangement that was found for it, with no symmetry number or entropy of conformers, so values are for one bond. Changes of conformer and of hydrogen bonds, the moves of protons away from an intermediate's centre or within the reactants' and products' complexes, and a metal's uptake of water are all taken to be fast.", "barriers_and_rates": "The barrier is the largest rise in free energy along the path, from the separate reactants, their complex, or any intermediate that is reached before that rise's top. B3LYP-D4, with estimated thermal terms, judges which minima off the path are so reached. But where such a minimum seemed deep enough to raise the barrier, and its way in lay within about 30 kJ/mol of that top, ωB97M-V at 25 °C settles it for all methods. Every method's barrier is along the path that is lowest by ωB97M-V, which needn't be its own lowest. Rates are Eyring's, with no tunnelling or recrossing. The continuum is that of pure water at 25 °C at every temperature, which is a rough stand-in for a hot or concentrated bath, and its own entropy is counted in the energy. Bringing molecules together costs a gas's entropy here, so a barrier from the separate reactants probably grows too fast with temperature, by roughly 15 kJ/mol in 100 K, and these rates give no reliable activation energy."}, "known_errors": "These calculations missed their check against measurements, in every method. On 31 measured rates of molecules in water, ωB97M-V's barriers are 13 kJ/mol (17%) off on average, which is over a hundredfold in rate. It orders 49 of 53 clearly different pairs of molecules' rates rightly, but its differences are about as far off as the measured ones are large. Against 19 etch rates of Si, Ge and their compounds, each taken as one site's barrier, it's 27 kJ/mol (30%) off, and orders only 16 of 21 clear pairs rightly, so it doesn't predict selectivities. Its 22 activation energies are 30 kJ/mol (51%) too low on average. No molecule tested an oxidation, fluoride's attack on Si, or any bond of Si or Ge but Si–O, and nothing tested HfO₂, ZrO₂, a low-k film or any III–V compound but AlN. For Si–O bonds, ωB97M-V's barriers are 13 kJ/mol (19%) too high on average for four methylsiloxanes with H₃O⁺ and OH⁻, but 30 (30%) too low against six etch rates of silica. In our own tests, three new searches in place of the one, with an earlier and less thorough way of following them up, moved 102 barriers by 4 kJ/mol (6%) on average, 13 of them by over 10, and by at most 26. Converging and vibrating the structures again in a triple-zeta basis on every atom moved 21 smaller cases' barriers by 1.2 kJ/mol (1.4%) on average, and by at most 4. The forces leave out the grid's response. Adding it, on a finer grid, moved 34 structures' free energies by 0.3 kJ/mol on average (0.4% of a typical barrier), and by at most 3.", "separate_reactants": {"about": "The zero of every level is the cluster alone at 1 mol/L, and the etchant together with its waters at 1 mol/L, each in the continuum. That leaves out the coming together of H₃PO₄ and H₃O⁺ from a dilute bath, whose free energy is +10 kJ/mol by ωB97M-V at 1 mol/L, from three waters round each. The etchant's waters are arranged as in a further search, for forms with fewer hydrogen bonds, whose softer vibrations lower the free energy. ", "cluster": {"centre": "Si2", "centre's_charge": 2.03, "centre's_neighbours": [{"atoms": "Si2–O4", "group": "OH, which leaves", "length_ang": 1.617, "bond_order": 0.77, "charge": -0.91, "hydrogen_bonds_accepted": 0}, {"atoms": "Si2–O1", "group": "OH", "length_ang": 1.621, "bond_order": 0.77, "charge": -0.91, "hydrogen_bonds_accepted": 0, "angle_from_the_leaving_atom": 104}, {"atoms": "Si2–O3", "group": "OH", "length_ang": 1.624, "bond_order": 0.77, "charge": -0.92, "hydrogen_bonds_accepted": 0, "angle_from_the_leaving_atom": 110}, {"atoms": "Si2–F5", "group": "F", "length_ang": 1.612, "bond_order": 0.62, "charge": -0.59, "hydrogen_bonds_accepted": 0, "angle_from_the_leaving_atom": 111}], "highest_filled_eV": -11.903, "lowest_empty_eV": 0.567}, "etchant_with_its_waters": {"molecules": "H₄PO₄⁺ + 4 H₂O", "highest_filled_eV": -12.009, "imaginary_modes_counted_as_real_per_cm": ["22i"]}}, "mechanism": "associative: the centre takes a new group, and the bond breaks afterwards", "lowest_path_found": [{"point": "the reactants' complex", "molecules": "SiH₃O₃F + H₃PO₄ + H₃O⁺ + 3 H₂O", "free_energy_at_25_C_kJ_per_mol": {"ωB97M-V": 27.6, "PBE0-D3(BJ)": 18.1, "r²SCAN-D4": 20.8, "LC-ωPBE-D3(BJ)": 30.4, "ωB97M-V in C-PCM": 37.1}, "energy_without_thermal_terms_by_ωB97M-V_kJ_per_mol": -67.7, "centre": "Si2", "centre's_charge": 2.01, "centre's_neighbours": [{"atoms": "Si2–O5", "group": "OH, which leaves", "length_ang": 1.636, "bond_order": 0.73, "charge": -0.89, "hydrogen_bonds_accepted": 1}, {"atoms": "Si2–O1", "group": "OH", "length_ang": 1.622, "bond_order": 0.77, "charge": -0.92, "hydrogen_bonds_accepted": 0, "angle_from_the_leaving_atom": 108}, {"atoms": "Si2–O3", "group": "OH", "length_ang": 1.614, "bond_order": 0.8, "charge": -0.93, "hydrogen_bonds_accepted": 0, "angle_from_the_leaving_atom": 113}, {"atoms": "Si2–F4", "group": "F", "length_ang": 1.604, "bond_order": 0.62, "charge": -0.59, "hydrogen_bonds_accepted": 0, "angle_from_the_leaving_atom": 109}]}, {"point": "saddle 1", "what": "Between the two ends of its descents, Si2–O10 forms.", "unstable_mode_per_cm": "145i", "that_mode_mostly_changes": ["Si2–O10"], "free_energy_at_25_C_kJ_per_mol": {"ωB97M-V": 52.1, "PBE0-D3(BJ)": 52.6, "r²SCAN-D4": 50.2, "LC-ωPBE-D3(BJ)": 57.8, "ωB97M-V in C-PCM": 68.3}, "energy_without_thermal_terms_by_ωB97M-V_kJ_per_mol": -45.3, "centre": "Si2", "centre's_charge": 1.96, "centre's_neighbours": [{"atoms": "Si2–O5", "group": "OH, which leaves", "length_ang": 1.645, "bond_order": 0.74, "charge": -0.9, "hydrogen_bonds_accepted": 1}, {"atoms": "Si2–O1", "group": "OH", "length_ang": 1.663, "bond_order": 0.68, "charge": -0.85, "hydrogen_bonds_accepted": 1, "angle_from_the_leaving_atom": 119}, {"atoms": "Si2–O3", "group": "OH", "length_ang": 1.632, "bond_order": 0.77, "charge": -0.91, "hydrogen_bonds_accepted": 0, "angle_from_the_leaving_atom": 119}, {"atoms": "Si2–F4", "group": "F", "length_ang": 1.639, "bond_order": 0.57, "charge": -0.62, "hydrogen_bonds_accepted": 0, "angle_from_the_leaving_atom": 97}, {"atoms": "Si2–O10", "group": "O(P)", "length_ang": 2.254, "bond_order": 0.22, "charge": -1.01, "hydrogen_bonds_accepted": 0, "angle_from_the_leaving_atom": 81}]}, {"point": "intermediate 1", "what": "an adduct", "molecules": "SiH₆PO₇F + H₃O⁺ + 3 H₂O", "free_energy_at_25_C_kJ_per_mol": {"ωB97M-V": 40.8, "PBE0-D3(BJ)": 35.9, "r²SCAN-D4": 33.0, "LC-ωPBE-D3(BJ)": 42.1, "ωB97M-V in C-PCM": 50.7}, "energy_without_thermal_terms_by_ωB97M-V_kJ_per_mol": -61.9, "centre": "Si2", "centre's_charge": 1.93, "centre's_neighbours": [{"atoms": "Si2–O5", "group": "OH, which leaves", "length_ang": 1.671, "bond_order": 0.7, "charge": -0.87, "hydrogen_bonds_accepted": 1}, {"atoms": "Si2–O1", "group": "OH", "length_ang": 1.676, "bond_order": 0.69, "charge": -0.88, "hydrogen_bonds_accepted": 1, "angle_from_the_leaving_atom": 122}, {"atoms": "Si2–O3", "group": "OH", "length_ang": 1.689, "bond_order": 0.65, "charge": -0.85, "hydrogen_bonds_accepted": 1, "angle_from_the_leaving_atom": 121}, {"atoms": "Si2–F4", "group": "F", "length_ang": 1.706, "bond_order": 0.51, "charge": -0.65, "hydrogen_bonds_accepted": 0, "angle_from_the_leaving_atom": 92}, {"atoms": "Si2–O10", "group": "O(P)", "length_ang": 1.799, "bond_order": 0.46, "charge": -0.96, "hydrogen_bonds_accepted": 0, "angle_from_the_leaving_atom": 89}]}, {"point": "saddle 2", "what": "Between the two ends of its descents, H19 moves from O8 to O1.", "unstable_mode_per_cm": "520i", "that_mode_mostly_changes": ["O8–H19", "O1–H19"], "free_energy_at_25_C_kJ_per_mol": {"ωB97M-V": 53.7, "PBE0-D3(BJ)": 44.2, "r²SCAN-D4": 40.7, "LC-ωPBE-D3(BJ)": 50.2, "ωB97M-V in C-PCM": 62.8}, "energy_without_thermal_terms_by_ωB97M-V_kJ_per_mol": -39.3, "centre": "Si2", "centre's_charge": 1.95, "centre's_neighbours": [{"atoms": "Si2–O5", "group": "OH, which leaves", "length_ang": 1.662, "bond_order": 0.72, "charge": -0.87, "hydrogen_bonds_accepted": 1}, {"atoms": "Si2–O1", "group": "OH₂", "length_ang": 1.736, "bond_order": 0.56, "charge": -0.74, "hydrogen_bonds_accepted": 0, "angle_from_the_leaving_atom": 120}, {"atoms": "Si2–O3", "group": "OH", "length_ang": 1.672, "bond_order": 0.68, "charge": -0.85, "hydrogen_bonds_accepted": 1, "angle_from_the_leaving_atom": 123}, {"atoms": "Si2–F4", "group": "F", "length_ang": 1.688, "bond_order": 0.53, "charge": -0.64, "hydrogen_bonds_accepted": 0, "angle_from_the_leaving_atom": 93}, {"atoms": "Si2–O10", "group": "O(P)", "length_ang": 1.777, "bond_order": 0.5, "charge": -0.98, "hydrogen_bonds_accepted": 0, "angle_from_the_leaving_atom": 89}], "other_changing_bonds": [{"atoms": "O1–H19", "length_ang": 1.138, "bond_order": 0.48}, {"atoms": "O8–H19", "length_ang": 1.299, "bond_order": 0.34}]}, {"point": "intermediate 2", "what": "an adduct", "molecules": "SiH₇PO₇F⁺ + 4 H₂O", "free_energy_at_25_C_kJ_per_mol": {"ωB97M-V": 40.6, "PBE0-D3(BJ)": 36.2, "r²SCAN-D4": 33.1, "LC-ωPBE-D3(BJ)": 39.4, "ωB97M-V in C-PCM": 43.1}, "energy_without_thermal_terms_by_ωB97M-V_kJ_per_mol": -47.1, "note": "It's the same molecule as intermediate 3, but for its conformer and any protons away from the centre, with a like group named as the one that leaves. So no saddle need be crossed between them.", "centre": "Si2", "centre's_charge": 1.96, "centre's_neighbours": [{"atoms": "Si2–O5", "group": "OH, which leaves", "length_ang": 1.664, "bond_order": 0.71, "charge": -0.87, "hydrogen_bonds_accepted": 1}, {"atoms": "Si2–O1", "group": "OH₂", "length_ang": 1.734, "bond_order": 0.55, "charge": -0.71, "hydrogen_bonds_accepted": 0, "angle_from_the_leaving_atom": 119}, {"atoms": "Si2–O3", "group": "OH", "length_ang": 1.664, "bond_order": 0.71, "charge": -0.87, "hydrogen_bonds_accepted": 1, "angle_from_the_leaving_atom": 122}, {"atoms": "Si2–F4", "group": "F", "length_ang": 1.688, "bond_order": 0.52, "charge": -0.64, "hydrogen_bonds_accepted": 0, "angle_from_the_leaving_atom": 93}, {"atoms": "Si2–O10", "group": "O(P)", "length_ang": 1.754, "bond_order": 0.5, "charge": -0.97, "hydrogen_bonds_accepted": 0, "angle_from_the_leaving_atom": 90}], "imaginary_modes_counted_as_real_per_cm": ["42i"]}, {"point": "intermediate 3", "what": "an adduct", "molecules": "SiH₇PO₇F⁺ + 4 H₂O", "free_energy_at_25_C_kJ_per_mol": {"ωB97M-V": 37.3, "PBE0-D3(BJ)": 33.0, "r²SCAN-D4": 29.1, "LC-ωPBE-D3(BJ)": 35.8, "ωB97M-V in C-PCM": 36.7}, "energy_without_thermal_terms_by_ωB97M-V_kJ_per_mol": -48.6, "note": "It's the same molecule as intermediate 2, but for its conformer and any protons away from the centre, with a like group named as the one that leaves. So no saddle need be crossed between them.", "centre": "Si2", "centre's_charge": 1.95, "centre's_neighbours": [{"atoms": "Si2–O5", "group": "OH₂, which leaves", "length_ang": 1.711, "bond_order": 0.58, "charge": -0.73, "hydrogen_bonds_accepted": 0}, {"atoms": "Si2–O1", "group": "OH", "length_ang": 1.67, "bond_order": 0.69, "charge": -0.87, "hydrogen_bonds_accepted": 1, "angle_from_the_leaving_atom": 119}, {"atoms": "Si2–O3", "group": "OH", "length_ang": 1.665, "bond_order": 0.71, "charge": -0.87, "hydrogen_bonds_accepted": 1, "angle_from_the_leaving_atom": 119}, {"atoms": "Si2–F4", "group": "F", "length_ang": 1.684, "bond_order": 0.53, "charge": -0.64, "hydrogen_bonds_accepted": 0, "angle_from_the_leaving_atom": 89}, {"atoms": "Si2–O9", "group": "O(P)", "length_ang": 1.793, "bond_order": 0.48, "charge": -0.97, "hydrogen_bonds_accepted": 0, "angle_from_the_leaving_atom": 86}], "imaginary_modes_counted_as_real_per_cm": ["63i"]}, {"point": "saddle 3", "what": "Between the two ends of its descents, Si2–O5 breaks.", "unstable_mode_per_cm": "142i", "that_mode_mostly_changes": ["Si2–O5"], "free_energy_at_25_C_kJ_per_mol": {"ωB97M-V": 53.4, "PBE0-D3(BJ)": 49.9, "r²SCAN-D4": 48.4, "LC-ωPBE-D3(BJ)": 55.3, "ωB97M-V in C-PCM": 61.1}, "energy_without_thermal_terms_by_ωB97M-V_kJ_per_mol": -34.0, "centre": "Si2", "centre's_charge": 1.98, "centre's_neighbours": [{"atoms": "Si2–O5", "group": "OH₂, which leaves", "length_ang": 2.301, "bond_order": 0.2, "charge": -0.73, "hydrogen_bonds_accepted": 0}, {"atoms": "Si2–O1", "group": "OH", "length_ang": 1.629, "bond_order": 0.77, "charge": -0.9, "hydrogen_bonds_accepted": 0, "angle_from_the_leaving_atom": 79}, {"atoms": "Si2–O3", "group": "OH", "length_ang": 1.641, "bond_order": 0.74, "charge": -0.87, "hydrogen_bonds_accepted": 1, "angle_from_the_leaving_atom": 80}, {"atoms": "Si2–F4", "group": "F", "length_ang": 1.631, "bond_order": 0.58, "charge": -0.61, "hydrogen_bonds_accepted": 0, "angle_from_the_leaving_atom": 177}, {"atoms": "Si2–O9", "group": "O(P)", "length_ang": 1.651, "bond_order": 0.66, "charge": -0.97, "hydrogen_bonds_accepted": 0, "angle_from_the_leaving_atom": 85}]}, {"point": "the products' complex", "molecules": "SiH₄PO₆F + H₃O⁺ + 4 H₂O", "free_energy_at_25_C_kJ_per_mol": {"ωB97M-V": 28.9, "PBE0-D3(BJ)": 19.6, "r²SCAN-D4": 21.1, "LC-ωPBE-D3(BJ)": 30.3, "ωB97M-V in C-PCM": 41.3}, "energy_without_thermal_terms_by_ωB97M-V_kJ_per_mol": -62.2, "centre": "Si2", "centre's_charge": 2.02, "centre's_neighbours": [{"atoms": "Si2–O5", "group": "OH₂, which leaves", "length_ang": 4.415, "bond_order": 0, "charge": -0.73, "hydrogen_bonds_accepted": 1}, {"atoms": "Si2–O1", "group": "OH", "length_ang": 1.614, "bond_order": 0.79, "charge": -0.91, "hydrogen_bonds_accepted": 1}, {"atoms": "Si2–O3", "group": "OH", "length_ang": 1.605, "bond_order": 0.82, "charge": -0.92, "hydrogen_bonds_accepted": 0}, {"atoms": "Si2–F4", "group": "F", "length_ang": 1.599, "bond_order": 0.64, "charge": -0.58, "hydrogen_bonds_accepted": 0}, {"atoms": "Si2–O9", "group": "O(P)", "length_ang": 1.646, "bond_order": 0.66, "charge": -0.97, "hydrogen_bonds_accepted": 0}]}], "barrier": {"at_25_C_kJ_per_mol": {"ωB97M-V": 53.7, "PBE0-D3(BJ)": 52.6, "r²SCAN-D4": 50.2, "LC-ωPBE-D3(BJ)": 57.8, "ωB97M-V in C-PCM": 68.3}, "range_over_the_methods_kJ_per_mol": 18.1, "that_range_as_percent_of_ωB97M-V's_barrier": 34, "by_ωB97M-V_it_runs": "from the separate reactants to saddle 2", "its_parts_by_ωB97M-V_kJ_per_mol": {"energy_in_a_vacuum": -33.0, "the_continuum": -6.3, "zero_point_energy": 21.5, "thermal_enthalpy": -13.1, "minus_T_times_entropy": 84.6}, "the_same_rise_by_the_structures'_B3LYP-D4_kJ_per_mol": 42.3, "the_same_rise_in_repeats_kJ_per_mol": {"ωB97M-V/def2-QZVPPD": 58.1, "ωB97M-V by Psi4": 54.5}}, "rates": [{"celsius": 25, "barrier_by_ωB97M-V_kJ_per_mol": 53.7, "log10_of_the_rate_per_second_with_1_mol_per_L_of_etchant_with_its_parts_together": {"ωB97M-V": 3.4, "PBE0-D3(BJ)": 3.6, "r²SCAN-D4": 4.0, "LC-ωPBE-D3(BJ)": 2.7, "ωB97M-V in C-PCM": 0.8}}, {"celsius": 80, "barrier_by_ωB97M-V_kJ_per_mol": 68.2, "log10_of_the_rate_per_second_with_1_mol_per_L_of_etchant_with_its_parts_together": {"ωB97M-V": 2.8, "PBE0-D3(BJ)": 3.1, "r²SCAN-D4": 3.4, "LC-ωPBE-D3(BJ)": 2.3, "ωB97M-V in C-PCM": 0.7}}, {"celsius": 160, "barrier_by_ωB97M-V_kJ_per_mol": 89.2, "log10_of_the_rate_per_second_with_1_mol_per_L_of_etchant_with_its_parts_together": {"ωB97M-V": 2.2, "PBE0-D3(BJ)": 2.6, "r²SCAN-D4": 2.9, "LC-ωPBE-D3(BJ)": 1.9, "ωB97M-V in C-PCM": 0.7}}], "net_reaction": {"about": "That bond's reaction with the neutral reagent, between separate molecules in the continuum with no explicit water, each at 1 mol/L but for water, which is pure. Against eight measured equilibria, ωB97M-V's net reactions are 28 kJ/mol (109%) too favourable for the four in which HF replaces a borate's OH, and 6 (47%) off on average for the rest.", "smiles": "O=P(O)(O)O + O[Si](O)(O)F >> O + O=P(O)(O)O[Si](O)(O)F", "free_energy_at_25_C_kJ_per_mol": {"ωB97M-V": 13.5, "PBE0-D3(BJ)": 13.1, "r²SCAN-D4": 14.4, "LC-ωPBE-D3(BJ)": 11.4, "CCSD(T)": 11.7, "ωB97M-V in C-PCM": 14.5}, "energy_without_thermal_terms_by_ωB97M-V_kJ_per_mol": -4.9}, "other_saddles_or_held_points": {"about": "These are the structures' own B3LYP-D4 energies, with no thermal terms, above the reactants' complex. None is on the paths above.", "list": [{"between": ["the reactants' complex", "intermediate 3"], "is_a_saddle": true, "energy_kJ_per_mol": 63.9, "changing_bonds_ang": ["Si–O 2.29", "O–H 1.43", "O–H 1.06"]}, {"between": ["intermediate 3", "intermediate 1"], "is_a_saddle": true, "energy_kJ_per_mol": 65.3, "changing_bonds_ang": ["O–H 2.64"]}, {"between": ["the reactants' complex", "intermediate 2"], "is_a_saddle": true, "energy_kJ_per_mol": 67.5, "changing_bonds_ang": ["O–H 1.08", "Si–O 2.35", "O–H 1.39"]}]}, "starts_in_the_search": 10278, "series": ["Si–OH, with OH or F on the centre, in which what changes is the number of F groups on the centre", "Si(OH)₂F–OH with each etchant"], "structures_ang": {"the separate cluster": ["O -1.087 -1.129 0.441", "Si -0.142 0.113 -0.001", "O 1.451 -0.195 -0.054", "O -0.678 0.520 -1.471", "F -0.366 1.325 1.038", "H -0.945 -1.585 1.284", "H 1.980 -0.239 0.757", "H -0.212 1.190 -1.994"], "the reactants' complex": ["O 1.990 1.906 -0.651", "Si 1.600 0.810 -1.782", "O 2.119 -0.698 -1.536", "F 2.371 1.289 -3.105", "O -0.015 0.888 -2.035", "O 0.100 1.530 1.377", "P -1.443 1.504 1.080", "O -1.575 2.140 -0.341", "O -2.174 2.518 2.039", "O -2.061 0.165 1.265", "O 1.204 -2.015 0.635", "O 1.180 -0.339 2.801", "O -1.385 -1.353 -2.556", "O -1.291 -1.920 0.012", "H 1.418 1.932 0.145", "H 1.823 -1.201 -0.732", "H -0.506 0.070 -2.320", "H -1.623 -1.081 0.503", "H -1.007 1.702 -1.051", "H -1.856 3.439 2.015", "H 2.032 -0.072 3.184", "H 1.585 -2.886 0.825", "H 1.284 -1.482 1.466", "H 0.650 -0.664 3.549", "H 0.477 0.813 1.994", "H -2.279 -1.223 -2.916", "H -0.962 -2.009 -3.135", "H -1.352 -1.741 -0.979", "H -0.301 -2.021 0.250"], "saddle 1": ["O -1.509 -1.383 1.283", "Si -1.841 0.246 1.329", "O -2.184 0.977 -0.090", "F -3.380 0.164 1.885", "O -1.232 1.137 2.570", "O 1.517 2.463 0.103", "P 1.137 1.010 -0.292", "O 0.336 1.169 -1.645", "O 2.509 0.328 -0.593", "O 0.329 0.263 0.719", "O -0.316 3.757 1.353", "O 2.497 -2.240 0.003", "O -0.355 -1.158 -2.709", "O -0.061 -2.550 -0.508", "H -2.235 -1.964 1.566", "H -1.482 1.153 -0.737", "H -0.264 1.128 2.624", "H 0.781 3.001 0.578", "H 0.094 0.308 -2.105", "H 2.556 -0.655 -0.380", "H -0.843 3.091 1.835", "H -1.261 -1.158 -3.063", "H -0.943 4.188 0.750", "H 0.920 -2.471 -0.275", "H 2.749 -2.404 0.928", "H 3.074 -2.811 -0.532", "H 0.211 -1.468 -3.437", "H -0.605 -2.077 0.216", "H -0.199 -2.045 -1.375"], "intermediate 1": ["O -0.088 -1.037 2.029", "Si -1.195 0.066 1.425", "O -2.162 -0.445 0.138", "F -2.384 -0.389 2.561", "O -1.238 1.654 1.944", "O 2.161 1.901 0.433", "P 1.379 0.854 -0.374", "O 1.241 1.438 -1.816", "O 2.277 -0.416 -0.438", "O 0.006 0.550 0.175", "O 0.782 3.413 1.835", "O -1.014 -1.858 -1.663", "O -0.009 -0.221 -3.455", "O 0.889 -2.557 -0.007", "H -0.403 -1.522 2.807", "H -3.017 -0.818 0.404", "H -1.859 1.811 2.672", "H 1.606 2.582 1.039", "H 0.779 0.840 -2.481", "H 1.817 -1.313 -0.316", "H -0.015 2.827 1.952", "H -0.705 0.203 -3.986", "H 1.163 3.522 2.721", "H -0.251 -2.252 -1.130", "H -1.524 -1.264 -0.993", "H -0.624 -1.255 -2.376", "H 0.583 -0.649 -4.098", "H 0.534 -2.229 0.859", "H 1.272 -3.436 0.139"], "saddle 2": ["O 0.201 -0.412 2.125", "Si 1.546 -0.113 1.069", "O 1.830 -1.247 -0.127", "F 2.533 -0.913 2.182", "O 2.406 1.303 1.193", "O -1.679 1.170 -1.390", "P -1.046 1.197 0.029", "O -1.805 0.319 1.026", "O -1.095 2.687 0.451", "O 0.412 0.702 -0.030", "O 1.159 3.715 0.910", "O -2.188 -2.319 0.192", "O -0.175 -2.389 -1.336", "O -1.141 -0.728 -3.119", "H 0.290 -0.925 2.945", "H 2.482 -1.928 0.104", "H 3.175 1.269 1.783", "H 0.614 -1.938 -0.886", "H -0.848 -0.146 1.771", "H -0.175 3.157 0.618", "H -2.137 -2.888 0.976", "H 1.718 2.902 0.997", "H 1.513 4.196 0.145", "H -1.915 -1.080 -3.590", "H -2.191 -1.395 0.532", "H -0.972 -2.405 -0.663", "H -0.476 -1.793 -2.090", "H -0.541 -0.395 -3.808", "H -1.495 0.397 -2.011"], "intermediate 2": ["O -0.325 -1.390 1.025", "Si -1.166 0.007 0.435", "O -1.968 -0.099 -1.020", "F -2.503 -0.529 1.314", "O -1.073 1.432 1.289", "O 2.298 1.978 -0.337", "P 1.519 0.931 -1.162", "O 1.123 1.561 -2.513", "O 2.493 -0.249 -1.462", "O 0.315 0.412 -0.412", "O 0.813 3.363 1.132", "O -1.230 -3.193 2.531", "O -0.990 0.587 -3.455", "O 2.145 -2.051 0.433", "H -0.748 -2.109 1.648", "H -2.899 -0.362 -0.957", "H -1.767 1.556 1.954", "H 1.710 2.617 0.259", "H 0.255 1.173 -2.966", "H 2.477 -0.976 -0.765", "H 0.055 2.729 1.226", "H -1.443 0.325 -2.611", "H 0.451 4.141 0.678", "H 2.215 -2.981 0.157", "H -1.626 -2.840 3.345", "H -1.939 -3.709 2.110", "H -1.560 1.259 -3.863", "H 0.630 -1.621 0.789", "H 2.739 -1.961 1.198"], "intermediate 3": ["O 1.971 -0.165 1.058", "Si 0.347 -0.076 1.435", "O -0.280 1.238 2.243", "F 0.531 -0.981 2.843", "O -0.719 -1.278 0.845", "O 2.313 1.154 -1.134", "P 0.806 1.578 -1.174", "O 0.646 3.090 -0.969", "O 0.056 0.778 -0.114", "O 0.267 1.313 -2.599", "O -0.052 3.770 1.311", "O -1.733 -1.503 -1.411", "O -1.403 -3.339 2.177", "O 0.237 -1.163 -3.335", "H 2.551 -0.605 1.698", "H -0.328 1.140 3.206", "H -0.970 -2.110 1.398", "H 2.489 0.611 -0.306", "H 0.343 3.422 0.006", "H -1.050 -1.430 -2.120", "H -0.003 -1.331 -4.262", "H -0.203 2.887 1.741", "H -0.916 4.213 1.302", "H -2.370 -0.793 -1.592", "H -1.137 -1.319 -0.129", "H -0.671 -3.968 2.290", "H -2.093 -3.836 1.708", "H 0.304 0.351 -2.930", "H 1.067 -1.647 -3.186"], "saddle 3": ["O 0.478 1.210 -3.169", "Si -0.159 1.072 -1.675", "O -1.777 0.932 -1.446", "F -0.004 2.596 -1.116", "O -0.492 -1.056 -2.485", "O -0.006 -1.972 0.071", "P 1.052 -0.938 0.326", "O 1.148 -0.439 1.788", "O 0.807 0.339 -0.555", "O 2.440 -1.516 -0.054", "O -2.272 -1.853 1.138", "O -0.503 1.266 2.631", "O -2.697 0.651 1.112", "O 4.519 -0.063 0.301", "H 0.794 2.093 -3.418", "H -2.201 0.164 -1.859", "H 0.167 -1.326 -3.144", "H -1.318 -1.927 0.714", "H 0.458 0.274 2.119", "H -2.479 0.899 0.181", "H -0.422 -1.702 -1.749", "H -2.227 -2.187 2.052", "H -2.511 -0.844 1.173", "H -1.341 1.153 2.120", "H -0.200 2.169 2.443", "H -3.594 0.975 1.292", "H 3.258 -0.915 0.098", "H 4.426 0.804 -0.128", "H 4.656 0.138 1.242"], "the products' complex": ["O -1.053 1.163 -1.196", "Si 0.193 1.839 -0.423", "O -0.248 2.625 0.906", "F 0.891 2.915 -1.376", "O 1.981 -1.109 -3.181", "O 2.370 -0.778 1.647", "P 1.690 -0.772 0.231", "O 2.771 -1.217 -0.782", "O 1.369 0.731 -0.111", "O 0.458 -1.607 0.271", "O -1.481 -0.943 1.853", "O -0.353 1.062 3.118", "O -3.153 0.286 0.398", "O -0.640 -1.191 -2.325", "H -0.933 0.321 -1.727", "H -0.322 2.125 1.760", "H 1.002 -1.125 -3.054", "H -1.070 -0.209 2.413", "H 2.495 -1.162 -1.790", "H -2.544 0.675 -0.270", "H 2.178 -0.251 -3.591", "H -2.206 -0.487 1.262", "H -0.742 -1.259 1.231", "H -0.812 1.402 3.904", "H 0.547 0.841 3.414", "H -3.760 -0.286 -0.099", "H -0.450 -1.650 -1.480", "H 3.196 -0.271 1.741", "H -1.374 -1.669 -2.743"]}, "run_times": ["search by a learned potential (OrbMol-v2) plus a model of solvation (29 atoms): 583 s on 32 vCPUs (AMD EPYC).", "convergence of saddles, with the descents to their ends, by B3LYP-D4 in C-PCM water, in PySCF, 6 runs (29 atoms): 525 to 2,100 s each on 16 vCPUs (AMD EPYC).", "relaxation of the lowest candidates by B3LYP-D4 in C-PCM water, in PySCF, 6 runs (29 atoms): 366 to 943 s each on 16 vCPUs (AMD EPYC, Intel Xeon).", "vibrations by B3LYP-D4 in C-PCM water, in PySCF, 9 runs (29 atoms): 736 to 1,408 s each on 32 vCPUs (AMD EPYC, Intel Xeon).", "def2-TZVPD single points in PySCF, in four functionals in SMD water, and in ωB97M-V also in C-PCM and a vacuum, 12 runs (29 atoms): 717 to 1,081 s each on 8 vCPUs (AMD EPYC, Intel Xeon).", "search by a learned potential (OrbMol-v2) plus a model of solvation, 3 runs (3 to 8 atoms): 10 to 161 s each on 4 vCPUs (AMD EPYC).", "relaxation of the lowest candidates by B3LYP-D4 in C-PCM water, in PySCF, 4 runs (3 to 13 atoms): 17 to 359 s each on 4 vCPUs (AMD EPYC).", "vibrations by B3LYP-D4 in C-PCM water, in PySCF, 3 runs (3 to 8 atoms): 7 to 79 s each on 4 vCPUs (AMD EPYC).", "search by a learned potential (OrbMol-v2) plus a model of solvation, 3 runs (13 to 21 atoms): 104 to 1,065 s each on 16 vCPUs (AMD EPYC, Intel Xeon).", "relaxation of the lowest candidates by B3LYP-D4 in C-PCM water, in PySCF, 2 runs (21 atoms): 169 to 338 s each on 8 vCPUs (AMD EPYC).", "vibrations by B3LYP-D4 in C-PCM water, in PySCF, 3 runs (13 to 21 atoms): 157 to 357 s each on 16 vCPUs (AMD EPYC, Intel Xeon).", "def2-TZVPD single points in PySCF, in four functionals in SMD water, and in ωB97M-V also in C-PCM and a vacuum, 6 runs (3 to 21 atoms): 18 to 501 s each on 4 vCPUs (AMD EPYC, Intel Xeon).", "ωB97M-V/def2-QZVPPD single point in SMD water, in PySCF, 8 runs (29 atoms): 373 to 569 s each on 16 vCPUs (AMD EPYC, Intel Xeon).", "ωB97M-V/def2-QZVPPD single point in SMD water, in PySCF (8 atoms): 36 s on 4 vCPUs (AMD EPYC).", "ωB97M-V/def2-QZVPPD single point in SMD water, in PySCF (21 atoms): 204 s on 8 vCPUs (AMD EPYC)."]}